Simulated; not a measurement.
{"formula": "La2TaON3", "space_group": "Immm", "property": "relaxed structure and formation energy", "method": {"name": "r²SCAN", "program": "dft", "known_error": "On compounds other than oxides and halides in our tests, it missed measured formation enthalpies by 0.06 eV per atom and volumes by 1.6% on average. Its competing phases and elements may have used any of our builds. Put on one zero, their energies agreed within 0.13 meV per atom in nine of ten, but about one magnetic run in fifty ended in another state."}, "notes": ["A learned potential took the relaxation's first steps, and DFT finished it. No distortion of lower symmetry was looked for, except any that an order of spins or orbitals brings, so the crystal may be unstable against one.", "The values with spin–orbit coupling rest on a further run, with no atom moved. All the others leave it out.", "The hull is built from a list of measured and predicted phases of these elements, in the same method. Most of those were relaxed by a learned potential and then loosely by DFT, which in a few left the potential's cell as it was.", "In our tests the cohesive energies of 22 transition metals missed by 0.4 eV per atom on average, and a compound carries its elements' errors in proportion.", "A label such as N1 counts that element's sites, in the structure's order.", "The formation energy is relative to double hcp La, bcc Ta, O₂ molecules and N₂ molecules."], "caution": "Some of these results are doubtful; see the notes after them.", "values": {"formation_energy_eV_per_atom": -2.024, "energy_above_hull_meV_per_atom": 88, "cohesive_energy_eV_per_atom": 6.74, "band_gap_eV": 0.67, "gap_is_direct": true, "least_direct_gap_eV": 0.67, "density_g_per_cm3": 8.25, "volume_Å3_per_atom": 14.85, "magnetic_order": "none", "formation_energy_with_spin_orbit_eV_per_atom": -2.023, "band_gap_with_spin_orbit_eV": 0.62, "least_direct_gap_with_spin_orbit_eV": 0.62, "dimensions_of_bonding": 3, "is_polar": false, "nearest_neighbours_Å": {"Ta–O": 1.99, "Ta–N": 2.03, "La–N": 2.39}, "neighbours": {"La": "7 N (1 at 2.39, 2 at 2.76 and 4 at 2.85 Å) and 2 O at 2.79 Å", "Ta": "2 O at 1.99 Å and 4 N (2 at 2.03 and 2 at 2.12 Å) [TaO₂N₄ octahedron]", "O": "2 Ta at 1.99 Å (180° apart) and 4 La at 2.79 Å", "N1": "2 Ta at 2.03 Å (180° apart) and 4 La at 2.76 Å", "N2": "1 Ta at 2.12 Å and 5 La (1 at 2.39 and 4 at 2.85 Å)"}, "shortest_distances_of_other_pairs_Å": {"La–Ta": 3.43, "La–La": 3.83, "Ta–Ta": 3.99}, "lowest_mixture_of_other_formulas": [{"formula": "La3Ta2N6", "space_group": "I4/mmm", "share_of_atoms": 0.673, "formation_energy_eV_per_atom": -1.643, "structure_is_from": "the Materials Project"}, {"formula": "La2O3", "space_group": "P-3m1", "share_of_atoms": 0.204, "formation_energy_eV_per_atom": -3.683, "structure_is_from": "the Materials Project"}, {"formula": "LaTaON2", "space_group": "P1", "share_of_atoms": 0.102, "formation_energy_eV_per_atom": -2.25, "structure_is_from": "OQMD"}, {"formula": "N2", "space_group": "Pa-3", "share_of_atoms": 0.02, "formation_energy_eV_per_atom": -0.016, "structure_is_from": "the Materials Project"}], "energy_above_that_mixture_meV_per_atom": 64}, "structure": {"cell": {"a": 3.986, "b": 4.062, "c": 12.843}, "sites": [["La", "4i", 0, 0, 0.3508], ["Ta", "2a", 0, 0, 0], ["O", "2b", 0, 0.5, 0.5], ["N", "2d", 0.5, 0, 0.5], ["N", "4i", 0, 0, 0.1649]], "relaxed_in": "r²SCAN", "before_relaxation": {"source": "a calculated one from the Alexandria database", "space_group": "Immm", "cell": {"a": 4.009, "b": 4.084, "c": 12.86}, "sites": [["La", "4i", 0, 0, 0.3507], ["Ta", "2a", 0, 0, 0], ["O", "2b", 0, 0.5, 0.5], ["N", "2d", 0.5, 0, 0.5], ["N", "4i", 0, 0, 0.1658]]}}, "notes_on_the_results": {"notes": ["With a gap as narrow as this crystal's, r²SCAN can put the wrong valley lowest, as it does in Ge.", "Through its 2 O and 7 N, La shares faces with 5 La and 4 Ta, edges with 4 La, and corners with 8 La and 1 Ta. Through its 2 O and 4 N, Ta shares faces with 8 La, and corners with 2 La and 4 Ta (Ta–O/N–Ta 180°).", "The crystal lies 88 meV per atom above another structure of this formula, one from our own calculations in space group I4mm. That structure has a formation energy of −2.111 eV per atom and 14.9 Å³ per atom, and is listed with 7 atoms in its primitive cell. On its own mesh of k-points, that structure's gap is 1.0 eV in r²SCAN (a full calculation, which looks between those k-points, may find it up to 1 eV narrower, or closed).", "No moments survive from a start with parallel spins.", "The band gap is direct, at Γ.", "At its size, the gap in r²SCAN is typically 20 to 40% too narrow, by our tests, and can be under half the real one."]}, "run_times": {"relaxation_and_ground_state": ["The learned potential PET-MAD, first guess at the structure, which DFT may not use (7 atoms): 13 s on 4 vCPUs (AMD EPYC).", "r²SCAN single point, 4 runs (7 atoms): from 12 s (144 k-points) to 18 s (512 k-points) on 4 vCPUs (Intel Xeon), summing to 62 s.", "r²SCAN relaxation (7 atoms, 200 k-points, 6 steps): 19 s on 4 vCPUs (Intel Xeon).", "r²SCAN single point with band energies, 2 runs (7 atoms, 240 k-points): 10 s (bands at 15 k-points) and 26 s (bands at 220 k-points) on 4 vCPUs (Intel Xeon).", "r²SCAN+SOC single point with band energies (7 atoms, 144 k-points, bands at 11 k-points): 29 s on 4 vCPUs (Intel Xeon).", "Together these used 11 vCPU-minutes."]}}